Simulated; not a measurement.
{"formula": "Nd2Ni2Cd", "space_group": "P4/mbm", "property": "orbital make-up of the electronic states", "method": {"name": "r²SCAN, with Löwdin's projections of the states", "program": "our DFT code", "known_error": "In our tests on 61 crystals, our DFT code and VASP agreed within 0.05 eV on a centre and 1 point on a share nine times in ten, but another choice of orbitals often changes a share by 10 to 60% of itself, and typically moves a centre by 0.1 eV, or by 0.3 for an early metal's d and 0.7 for a metal's p."}, "notes": ["Our DFT code projects the states on free atoms' orbitals, made orthogonal by Löwdin's method, and our own script averages over energy, so counts and shares are approximate.", "A shell's centre is the mean energy of the middle 80% of its filled states, over all its element's atoms, and its marks are the means around their 10% and 90% points. Its count includes its share of the bonds, so a formally empty shell has one too.", "In our tests against measurement (in arXiv:1505.05245 and arXiv:2007.11150), r²SCAN put the d states of Zn and Cd 1.6 to 3.2 eV too high.", "Energies are from the Fermi level, and states are counted down to −12 eV, or −17 for Nd 5d and Cd 4d. A shell may have gaps between its marks, so its centre is a mean and needn't be a level. Weight in a distant band can pull a mark far out, and the centre too.", "Densities of states are of both spins, and are converged to about 5%, except beside narrow peaks and in dips. Those at the Fermi level are averaged over about 0.1 eV, so beside a steep edge they take in its tail.", "The rest of the states lies in shells that aren't named, such as most elements' outer s, or in no orbital, as between the atoms. Most metals' empty p shells aren't projected on, so their neighbours' counts and shares take in part of that weight.", "The d shell of Nd is wide enough to take in part of the neighbours' states, so its weight in the filled states and at the Fermi level can be too high.", "The remaining notes are on the crystal's structure and ground state.", "A real form can lie above another if it is made at high pressure or temperature. DFT can also misrank two forms, as r²SCAN puts rutile above anatase, and hcp Co above bcc.", "Nd is calculated as trivalent, with its 4f electrons held in the core, so their moment and levels are left out. Its PAW file is pslibrary's, regenerated with an added f projector that was set by agreement with VASP."], "structure": {"cell": {"a": 7.492, "c": 3.805}, "sites": [["Nd", "4g", 0.1785, 0.6785, 0], ["Ni", "4h", 0.3856, 0.8856, 0.5], ["Cd", "2b", 0, 0, 0.5]], "relaxed_in": "r²SCAN", "starting_structure": "a measured one from the Crystallography Open Database"}, "values": {"filled_shells": {"Nd 5d": {"electrons_per_atom": 2.5, "centre_eV": -2.02, "lower_mark_eV": -4.0, "upper_mark_eV": -0.3}, "Ni 3d": {"electrons_per_atom": 8.9, "centre_eV": -1.67, "lower_mark_eV": -2.5, "upper_mark_eV": -0.9}, "Cd 4d": {"electrons_per_atom": 9.9, "centre_eV": -8.9, "lower_mark_eV": -9.0, "upper_mark_eV": -8.8}}, "states_at_the_fermi_level_per_eV_per_atom": 0.63, "mean_states_per_eV_per_atom_in_ranges_from_the_fermi_level": {"−1.5 to 0 eV": 1.29, "−0.3 to 0 eV": 0.67, "0 to 0.3 eV": 0.63, "0 to 1.5 eV": 0.76}, "shares_at_the_fermi_level_percent": {"Nd 5d": 52, "Ni 3d": 25, "the rest": 23}, "states_at_the_fermi_level_per_eV_per_atom_of_its_element": {"Nd 5d": 0.81, "Ni 3d": 0.4, "Cd 4d": 0.008}}, "ground_state": {"method": "r²SCAN", "program": "our DFT code", "energy_above_hull_meV_per_atom": 21, "magnetic_order_without_4f_moments": "none"}, "notes_on_the_results": {"notes": ["Within 1.5 eV of the Fermi level the density of states, per eV and atom and averaged over about 0.1 eV, is highest (2.85) at −1.20 eV. It stays above half of that from −2.53 to −0.98 eV, which reaches beyond those 1.5 eV. Within 1.5 eV of the Fermi level it is lowest (0.59) at +0.20 eV.", "The remaining notes are on the crystal's structure and ground state.", "The crystal lies 21 meV per atom above another structure of this formula, one built by analogy with a form of La₂Ni₂Cd, in space group Cmmm."]}, "run_times": {"this_property": ["Our DFT code, r²SCAN single point with density of states (10 atoms, 225 k-points, 1,377-point k-mesh for the density of states): 62 s on 16 vCPUs (Intel Xeon)."]}}